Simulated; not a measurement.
{"formula": "PrGaTeO6", "space_group": "P-31c", "property": "effective masses", "method": {"name": "r²SCAN without spin–orbit coupling or phonons, as the bare bands' conductivity masses, averaged over each edge's carriers at 300 K", "program": "Our DFT code and BoltzTraP2 26.3.1"}, "notes": ["A carrier's mass is the harmonic mean over directions.", "The distance to the next band is the least at one k-point, among the states within 0.1 eV of the edge.", "Real 4f levels, which are left out, can lie within the gap, and then take the place of a band edge.", "Coordinates of k are in the reciprocal axes of the conventional cell.", "The remaining notes are on the crystal's structure and ground state.", "Pr is calculated as trivalent, with its 4f electrons held in the core, so their moment and levels are left out. Its PAW file is pslibrary's, regenerated with an added f projector that was set by agreement with VASP.", "Pr's filled 4f level can really lie above the anions' bands, and narrow the gap greatly.", "The gap in r²SCAN is usually too narrow, unless a real 4f level lies inside it.", "The ground state's values with spin–orbit coupling are our DFT code's without it, plus the changes that VASP finds in r²SCAN, since our DFT code can't add it with our PAW files that hold 4f electrons in the core."], "caution": "Some of these results are doubtful; see the notes after them.", "values": {"electron_mass_mₑ": 0.5, "electron_masses_by_direction_mₑ": {"in the ab plane": 0.47, "along c": 0.57}, "electron_density_of_states_mass_mₑ": 0.49, "effective_density_of_conduction_states_at_300_K_per_cm3": 8.5e+18, "conduction_bottom_at": "Γ", "distance_to_the_next_conduction_band_eV": 0.76, "hole_mass_mₑ": 5.4, "hole_masses_by_direction_mₑ": {"in the ab plane": 6.6, "along c": 4.0}, "hole_density_of_states_mass_mₑ": 14, "effective_density_of_valence_states_at_300_K_per_cm3": 1.3e+21, "valence_top_at": "near k = (0.16, 0.16, 0.25)", "distance_to_the_next_valence_band_eV": 0.0}, "structure": {"cell": {"a": 5.148, "c": 10.348}, "sites": [["Pr", "2b", 0, 0, 0], ["Ga", "2c", "1/3", "2/3", 0.25], ["Te", "2d", "2/3", "1/3", 0.25], ["O", "12i", 0.0084, 0.3762, 0.645]], "relaxed_in": "r²SCAN", "starting_structure": "a calculated one from the Alexandria database"}, "ground_state": {"method": "r²SCAN", "program": "our DFT code", "energy_above_hull_meV_per_atom": 0, "magnetic_order_without_4f_moments": "none"}, "notes_on_the_results": {"on_the_method": {"known_error": "We have no test on bands as narrow as its holes', whose masses depend strongly on the functional, and whose real carriers often hop as small polarons."}}, "run_times": {"this_property": ["Our DFT code, r²SCAN single point with band energies, 2 runs (18 atoms, 48 k-points): 14 s (bands at 1 k-point) and 24 s (bands at 35 k-points) on 4 vCPUs (Intel Xeon).", "Our DFT code, r²SCAN single point with band energies, 4 runs (18 atoms, 48 k-points): from 14 s to 27 s (both of those: bands at 320 k-points) on 16 vCPUs, summing to 84 s.", "BoltzTraP2, band interpolation and Boltzmann transport (18 atoms, 8 bands, 450 irreducible k-points): 6 s on 4 vCPUs (Intel Xeon).", "Together these used 25 vCPU-minutes."]}}